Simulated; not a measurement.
{"formula": "Sr3Ga2P4", "space_group": "C2/c", "property": "point defect", "of": {"defect": "C on P's site", "site": ["P", "8f", 0.1581, 0.0817, 0.5757]}, "method": {"name": "r²SCAN supercell at one k-point, searched from several starting structures in PBEsol, corrected for its size, and set against HSE06's band edges", "program": "VASP 6.6.1, with our DFT code for the band edges and the permittivity, and pydefect 0.10.1 for the correction", "known_error": "Twenty-four acceptors' levels were 0.26 eV from measured ones on average, and mostly too deep; formation energies were 0.5 eV off for Schottky and Frenkel pairs, nearly all in halides, and a like calculation of neutral oxygen vacancies was 0.8 eV off."}, "notes": ["The remaining notes are on the crystal's structure and ground state.", "The gap in r²SCAN is typically 20 to 30% too narrow, by our tests."], "caution": "Some of these results are doubtful; see the notes after them.", "values": {"host_band_gap_eV": 1.77, "stable_charges": null, "transition_levels": [{"charges": "+2/+1", "above_valence_band_eV": null, "below_conduction_band_eV": null}, {"charges": "+1/0", "above_valence_band_eV": null, "below_conduction_band_eV": null}, {"charges": "0/-1", "above_valence_band_eV": 0.28, "below_conduction_band_eV": 1.49}], "formation_energy_with_fermi_level_at_valence_band_top_eV": {"+3": 2.95, "+2": 2.61, "+1": null, "0": 2.81, "-1": 3.1}, "formation_energy_with_fermi_level_in_mid_gap_eV": 2.21, "growth_for_these_energies": {"favours_the_defect": "most", "chemical_potentials_from_elements_at_0_K_eV": {"C": 0.0, "P": -1.0}, "in_equilibrium_with": ["elemental C", "solid Sr₃GaP₃", "solid SrGa₄ from the Materials Project"]}, "unpaired_electrons": {"+2": 1, "+1": 0, "0": 1, "-1": 0}, "capture_of_a_carrier": {"charge_before": 0, "captures": "electron", "zero_phonon_line_eV": 1.49, "relaxation_energy_eV": 0.37, "mean_phonon_energy_meV": 28, "huang_rhys_factor": 13.6, "classical_barrier_to_nonradiative_capture_eV": 0.83, "emission_peak_if_radiative_eV": 1.12, "emission_width_at_300_K_eV": 0.34}}, "structure": {"cell": {"a": 13.201, "b": 10.219, "c": 6.661, "beta": 90.41}, "sites": [["Sr", "4e", 0, 0.1003, 0.25], ["Sr", "8f", 0.1235, 0.3712, 0.5393], ["Ga", "8f", 0.2037, 0.1205, 0.9174], ["P", "8f", 0.1194, 0.3231, 0.0224], ["P", "8f", 0.1581, 0.0817, 0.5757]], "relaxed_in": "r²SCAN", "starting_structure": "a calculated one from the Materials Project"}, "ground_state": {"method": "r²SCAN", "program": "our DFT code", "energy_above_hull_meV_per_atom": 0, "magnetic_order": "none"}, "notes_on_the_results": {"notes": ["Charges from +3 to −1 were calculated, in a supercell of 54 atoms whose images lie 10.2 Å apart. There, at one mean-value k-point, away from Γ, VASP relaxed 17 defect structures with PBEsol, and then, with r²SCAN, the best at each charge that the defect held. A relaxation stops, often at its first step in the second functional, once it is predicted to gain under 4 meV more in the first or 8 meV in the second, and that gain is counted. One that runs out of steps may have up to 50 meV left. The size correction (after Kumagai and Oba) uses a static permittivity of 14.8 to 18.5 by axis. Of two sites it is on the one that is lowest at a charge of −1, by 0.71 eV in PBEsol. Its other charges were started only there, and on another site its levels may differ.", "Aligned by the mean electrostatic potential, HSE06's valence-band top lies 0.24 eV below r²SCAN's, and its conduction-band bottom 0.11 eV above r²SCAN's, whose gap is 1.42 eV with the supercell's settings. Unless it is said below, a deep level stays put while those edges move, so its depth changes by that edge's shift.", "At a charge of −1, it has 2 Ga at 2.04 Å and 4 Sr at 2.80 to 2.87 Å, where P had 2 Ga at 2.39 Å and 4 Sr at 3.00 to 3.03 Å. At a charge of 0, with one unpaired electron and 66% of the atoms' spin on one C, it has 2 Ga at 2.07 Å and 4 Sr at 2.87 to 3.01 Å, where P had 2 Ga at 2.39 Å and 4 Sr at 3.00 to 3.03 Å. At a charge of +2, with one unpaired electron and 60% of the atoms' spin on one C, it has 1 P at 1.83 Å, 1 Ga at 1.99 Å and 3 Sr at 2.67 to 3.03 Å, where P had 2 Ga at 2.39 Å and 4 Sr at 3.00 to 3.03 Å (of which 1 Sr is now 3.58 Å away and 1 Ga is now 4.28 Å away), and lies 1.4 Å off the site.", "At a charge of 0 the defect can capture an electron from the conduction-band bottom, which frees 1.49 eV. The atoms then move, by 2.6 amu^½ Å in mass-weighted distance, and give 0.37 eV to phonons, so the emission peaks at 1.12 eV. Of that relaxation, 0.10 eV is the correction for the cell's size, mostly for the ions' polarisation beyond it. The motion and its forces are only those within the cell. By the forces that set off that motion, the phonons' mean energy is 28 meV, and so the Huang–Rhys factor is 14. That makes the band 0.24 eV wide at half its height in the cold, and 0.34 eV at 300 K. The two states' parabolas cross 0.83 eV up, which is the classical barrier to capture without light. Any error in HSE06's gap passes into these energies. Stiff modes rule the phonons' mean energy, so the Huang–Rhys factor is a lower bound. In our tests in GaN, this method's emission peaks were 0.15 to 0.9 eV too low.", "The closed shell at a charge of +1 came out unstable beside a stable open one, from whose structure it wasn't started. So a lower form or spin of it may have been missed, and its energy and levels aren't settled.", "These numbers aren't settled, and are only for information. The charges that came out stable are +2, 0 and −1. With the Fermi level at the valence-band top, the formation energy came out at 3.03 eV at a charge of +1. Counted from the valence-band top, the runs put the level (+2/0) at 0.10 eV.", "Its structure at a charge of +1 isn't described here, and may differ by bonds that are broken or made. Only the nearest neighbours are listed, so longer bonds may be left out.", "The remaining notes are on the crystal's structure and ground state.", "Learned potentials relaxed some other structures of this formula and put them higher, and DFT didn't calculate them, so one may still be lower."]}, "run_times": {"this_property": ["Our DFT code, r²SCAN single point (18 atoms, 24 k-points): 11 s on 4 vCPUs (AMD EPYC).", "Our DFT code, HSE06 single point with band energies (18 atoms, 36 k-points, bands at 4 k-points): 2.8 min on 32 vCPUs (AMD EPYC).", "Our DFT code, r²SCAN single point with band energies (18 atoms, 50 k-points, bands at 4 k-points): 15 s on 4 vCPUs (AMD EPYC).", "Our DFT code, r²SCAN DFPT Γ-point phonons, permittivity and Born charges with their ground state (18 atoms, 32 k-points, further k-points of its own for the field's response): 2.4 min on 16 vCPUs (AMD EPYC).", "pydefect, finite-size charge corrections, 26 runs: 2 to 4 s each on 4 vCPUs (AMD EPYC), summing to 77 s.", "Its runs, timed or not, include those on the perfect crystal, and any on an element, but not those behind its hull of competing phases."]}}